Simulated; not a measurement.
{"formula": "Ba3Pd2ThO9", "space_group": "P-3m1", "property": "band gap", "method": {"name": "HSE06, without phonons or spin–orbit coupling, but for the values that name the coupling", "program": "dft", "known_error": "We have no test on such crystals, and in our tests on nine compounds of Pd, Pt or Ir without moments, none an oxide, fluoride or chloride, HSE06 missed the measured gap by 0.3 eV on average, either way."}, "notes": ["The change that spin–orbit coupling makes to the gap is from HSE06 made self-consistent with it."], "structure": {"cell": {"a": 5.873, "c": 7.388}, "sites": [["Ba", "1a", 0, 0, 0], ["Ba", "2d", "1/3", "2/3", 0.2927], ["Pd", "2d", "1/3", "2/3", 0.8382], ["Th", "1b", 0, 0, 0.5], ["O", "3e", 0.5, 0, 0], ["O", "6i", 0.1757, 0.8243, 0.6829]], "relaxed_in": "r²SCAN", "starting_structure": "a calculated one from the Alexandria database"}, "values": {"band_gap_eV": 1.82, "gap_type": "direct", "valence_top_at": "Γ", "conduction_bottom_at": "Γ", "least_direct_gap_eV": 1.82, "band_gap_with_spin_orbit_eV": 1.78, "least_direct_gap_with_spin_orbit_eV": 1.78}, "ground_state": {"method": "r²SCAN", "program": "dft", "energy_above_hull_meV_per_atom": 66, "band_gap_eV": 0.62, "band_gap_with_spin_orbit_eV": 0.59, "magnetic_order": "none"}, "run_times": {"this_property": ["HSE06 single point with band energies (15 atoms, 100 k-points, bands at 4 k-points): 38 s on 16 vCPUs (Intel Xeon).", "HSE06 single point (15 atoms, 18 k-points): 8 s on 16 vCPUs (Intel Xeon).", "HSE06+SOC single point (15 atoms, 18 k-points): 66 s on 16 vCPUs (Intel Xeon).", "Together these used 30 vCPU-minutes."]}}